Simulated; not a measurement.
{"material": "TiN on AlGaN₂(000-1)", "family": "contacts to nitride semiconductors", "design": {"semiconductor": "AlGaN2", "face": "(000-1)", "contact": "TiN"}, "name": "TiN on AlGaN₂(000-1)", "semiconductor": "AlGaN2", "semiconductor_face": "(000-1)", "contact": "TiN", "contact_structure": "rock salt", "contact_space_group": "Fm-3m", "spin": "none, so any magnetic order is left out", "terminating_element": null, "segregated_element": null, "method": "Periodic cells of alternating semiconductor and contact, each with two interfaces and its own orientation of the contact, which takes the strain. The learned potential PET-MAD chose each cell's endings and arrangement. Our DFT code then relaxed all but the semiconductor's middle in r²SCAN (PAW, 480 eV). A barrier joins r²SCAN's Fermi level to the bulk's HSE06 band edges through the electrostatic potential in that middle, with spin–orbit coupling in the valence edge. It is the named face's, and the interface energy is the mean of that face's and the opposite one's. The interface energy is against the bulk semiconductor and the strained contact, whose strain energy is the learned potential's, at the chemical potentials given, which are in the middle of any range that is left free, and against the pure element for any added atoms. That with no reservoir has each cell at the potentials that favour it least, of those that the two crystals allow with the difference between the two mixed elements held as given. A relaxation has settled once its forces are under 0.12 eV/Å and the next step promises under 0.03 eV, or once they are under 0.35 eV/Å and two steps have gained under 0.03 eV.", "check_against_measurements": {"summary": "This method failed its comparison with measurements on such contacts. Against published electron barriers of 13 contacts on GaN and AlN, it was 1.16 eV off (root mean square), though studies of n-type and p-type layers differ by more than that among themselves. Within one study, the difference between two contacts was 1.00 eV off, which is worse than the 0.42 eV of predicting none. AlGaN₂, BN, most compounds and interface energies are unchecked. That comparison came before the search was made to favour stoichiometric faces, and a rerun of most of its cases was still worse than predicting none. The calculated gaps of GaN and AlN are 3.15 and 5.61 eV, against a measured 3.43 (Liu et al., MRS Proceedings) and 6.02 (Physical Review B 82, 075208, 2010). So these values are this method's, and aren't known to be a real contact's.", "properties": {}}, "notes": ["across this face the ordered alloy is a stack of pure planes, and each face is tried with only three of its four endings, so which parent compound's layer the contact meets, and a surplus of up to a plane, needn't be a preference", "on this polar face the barrier is rough, as the potential's slope in the semiconductor's middle is followed in a straight line to the face", "every interface is clean and at 0 K; the search lets the outer 3 to 4 Å of each crystal mix, which for a reactive metal can take up most or all of the contact, as that may be only 11 Å thick", "the search is short and can miss the lowest arrangement, and the barriers have no image lowering or band bending", "the k-mesh is shifted to leave out the zone's centre, so states at a band's very edge aren't sampled; a negative barrier means that the Fermi level lies in the band, and its size is rough", "VASP supplied the band edges' small steps from the k-mesh to the true extrema, and the spin–orbit shift", "the two mixed elements' chemical potentials differ as the energies of formation of AlN and GaN do, or as nearly as the contact allows", "AlGaN₂ is an ordered crystal, which stands for the alloy with equal parts", "the search could add or remove outer atoms, so the element that meets the contact needn't be the one that usually ends this face"], "electron_barrier_eV": 2.22, "hole_barrier_eV": 1.97, "hse06_band_gap_eV": 4.18, "interface_energy_J_per_m2": 1.18, "interface_energy_with_no_reservoir_J_per_m2": 1.38, "values_are": "means over the cells", "cells_without_a_result": 0, "barrier_standard_error_eV": 1.24, "barrier_standard_error_is": "from these cells' scatter", "chemical_potentials_against_the_elements_eV": {"Al": -2.6, "Ga": -0.65, "N": -0.65, "Ti": -3.26}, "cells": [{"contact_face": "(111)", "contact_strains_percent": [5.1, 5.1], "area_angstrom2": 25.7, "formula": "Al15Ga12N45Ti17", "electron_barrier_eV": 0.98, "hole_barrier_eV": 3.2, "interface_energy_J_per_m2": 1.04, "rough_electron_barrier_at_the_opposite_face_eV": 2.23, "k_mesh": [6, 6, 1], "largest_force_eV_per_angstrom": 0.023, "relaxation_settled": true, "thickest_mixed_layer_angstrom": 0.0, "contact_atoms": 35, "contact_atoms_over_3.6_angstrom_from_the_semiconductors": 24, "structure_from_the_learned_potential": {"lattice_angstrom": [[4.718, 2.724, 0.0], [-4.718, 2.724, 0.0], [-1.576, 0.906, 37.172]], "species": ["N", "N", "N", "Ti", "Ti", "Ti", "N", "N", "N", "Al", "Al", "Al", "N", "N", "N", "Ga", "Ga", "Ga", "N", "N", "N", "Al", "Al", "Al", "N", "N", "N", "Ga", "Ga", "Ga", "N", "N", "N", "Al", "Al", "Al", "N", "N", "N", "Ga", "Ga", "Ga", "N", "N", "N", "Al", "Al", "Al", "N", "N", "N", "Ga", "Ga", "Ga", "N", "N", "N", "Al", "Al", "Al", "N", "N", "N", "Ti", "Ti", "N", "N", "N", "Ti", "Ti", "Ti", "N", "N", "N", "Ti", "Ti", "Ti", "N", "N", "N", "Ti", "Ti", "Ti", "N", "N", "N", "Ti", "Ti", "Ti"], "cartesian_positions_angstrom": [[3.146, 3.631, -14.602], [1.573, 0.907, -14.601], [0.0, 3.63, -14.601], [0.006, 1.817, -13.314], [3.151, 1.817, -13.314], [-3.14, 1.818, -13.313], [-4.716, 2.72, -12.369], [1.575, 2.721, -12.369], [-1.57, 2.72, -12.369], [0.001, -0.002, -10.464], [1.574, 2.723, -10.464], [-1.572, 2.723, -10.464], [-1.572, 0.906, -9.904], [0.0, 3.63, -9.903], [1.573, 0.906, -9.904], [-1.572, 0.907, -7.932], [1.573, 0.907, -7.932], [0.0, 3.631, -7.932], [-0.0, -0.001, -7.277], [1.573, 2.723, -7.277], [-1.573, 2.723, -7.277], [-1.572, 2.723, -5.38], [0.001, -0.001, -5.379], [1.574, 2.723, -5.38], [-3.145, 3.631, -4.808], [-1.572, 0.907, -4.808], [0.0, 3.631, -4.808], [-3.145, 3.632, -2.846], [-1.573, 0.908, -2.846], [0.0, 3.632, -2.846], [-1.573, 2.724, -2.178], [0.0, 0.0, -2.178], [1.573, 2.724, -2.178], [-1.573, 2.724, -0.286], [0.0, 0.0, -0.286], [1.573, 2.724, -0.286], [-3.145, 3.632, 0.286], [-1.573, 0.908, 0.286], [0.0, 3.632, 0.286], [-3.145, 3.632, 2.252], [-1.573, 0.908, 2.252], [0.0, 3.632, 2.252], [-1.573, 2.724, 2.919], [0.0, 0.0, 2.919], [1.573, 2.724, 2.919], [-1.572, 2.725, 4.801], [0.001, 0.0, 4.801], [1.575, 2.724, 4.801], [-3.147, 3.631, 5.395], [-1.572, 0.91, 5.395], [0.002, 3.63, 5.395], [1.566, 0.905, 7.339], [-1.573, 0.917, 7.339], [0.007, 3.629, 7.339], [-1.573, 2.742, 8.029], [4.703, 2.717, 8.028], [1.587, 2.717, 8.028], [-0.059, 5.414, 9.889], [1.634, 2.69, 9.89], [-1.571, 2.796, 9.891], [-1.572, 1.0, 10.56], [1.494, 0.864, 10.559], [0.079, 3.589, 10.559], [-0.001, 1.811, 12.104], [-3.146, 1.815, 12.104], [-1.576, 2.641, 13.14], [-4.65, 2.761, 13.14], [1.498, 2.762, 13.141], [-0.067, 3.665, 14.298], [3.141, 3.56, 14.299], [-3.086, 3.667, 14.299], [-0.002, 1.814, 15.504], [1.57, 4.538, 15.505], [-1.575, 4.538, 15.517], [4.712, 2.722, 16.652], [1.57, 2.722, 16.652], [-1.578, 2.725, 16.652], [0.002, 3.627, 17.854], [-3.152, 3.627, 17.854], [3.143, 3.634, 17.854], [-0.005, 1.815, 19.049], [1.568, 4.539, 19.049], [3.14, 1.815, 19.046], [-0.003, 5.445, 20.216], [1.57, 2.721, 20.216], [-1.576, 2.721, 20.216], [-0.006, 3.63, 21.375], [1.568, 0.906, 21.375], [3.14, 3.629, 21.375]]}, "structure_relaxed_in_r2scan": {"lattice_angstrom": [[4.718, 2.724, 0.0], [-4.718, 2.724, 0.0], [-1.571, 0.914, 37.156]], "species": ["N", "N", "N", "Ti", "Ti", "Ti", "N", "N", "N", "Al", "Al", "Al", "N", "N", "N", "Ga", "Ga", "Ga", "N", "N", "N", "Al", "Al", "Al", "N", "N", "N", "Ga", "Ga", "Ga", "N", "N", "N", "Al", "Al", "Al", "N", "N", "N", "Ga", "Ga", "Ga", "N", "N", "N", "Al", "Al", "Al", "N", "N", "N", "Ga", "Ga", "Ga", "N", "N", "N", "Al", "Al", "Al", "N", "N", "N", "Ti", "Ti", "N", "N", "N", "Ti", "Ti", "Ti", "N", "N", "N", "Ti", "Ti", "Ti", "N", "N", "N", "Ti", "Ti", "Ti", "N", "N", "N", "Ti", "Ti", "Ti"], "cartesian_positions_angstrom": [[3.147, 3.629, -14.58], [1.57, 0.905, -14.579], [-0.001, 3.628, -14.589], [0.004, 1.818, -13.31], [3.145, 1.829, -13.321], [-3.137, 1.829, -13.321], [-4.718, 2.723, -12.363], [1.572, 2.724, -12.365], [-1.571, 2.724, -12.365], [-0.0, -0.001, -10.476], [1.573, 2.724, -10.478], [-1.573, 2.724, -10.478], [-1.573, 0.908, -9.897], [0.0, 3.631, -9.896], [1.573, 0.908, -9.897], [-1.573, 0.908, -7.941], [1.573, 0.908, -7.941], [0.0, 3.632, -7.941], [0.0, -0.0, -7.271], [1.573, 2.724, -7.271], [-1.573, 2.724, -7.271], [-1.573, 2.724, -5.383], [-0.0, -0.0, -5.384], [1.573, 2.724, -5.383], [-3.145, 3.632, -4.801], [-1.573, 0.908, -4.801], [0.0, 3.632, -4.801], [-3.145, 3.632, -2.846], [-1.573, 0.908, -2.846], [0.0, 3.632, -2.846], [-1.573, 2.724, -2.178], [0.0, 0.0, -2.178], [1.573, 2.724, -2.178], [-1.573, 2.724, -0.286], [0.0, 0.0, -0.286], [1.573, 2.724, -0.286], [-3.145, 3.632, 0.286], [-1.573, 0.908, 0.286], [0.0, 3.632, 0.286], [-3.145, 3.632, 2.252], [-1.573, 0.908, 2.252], [0.0, 3.632, 2.252], [-1.573, 2.724, 2.919], [0.0, 0.0, 2.919], [1.573, 2.724, 2.919], [-1.573, 2.725, 4.807], [-0.001, 0.0, 4.807], [1.574, 2.724, 4.807], [-3.148, 3.631, 5.39], [-1.573, 0.911, 5.39], [0.002, 3.631, 5.39], [1.566, 0.905, 7.345], [-1.572, 0.917, 7.345], [0.007, 3.629, 7.345], [-1.572, 2.741, 8.012], [4.705, 2.717, 8.011], [1.587, 2.717, 8.011], [-0.056, 5.416, 9.897], [1.63, 2.692, 9.897], [-1.572, 2.791, 9.898], [-1.572, 0.994, 10.526], [1.499, 0.868, 10.526], [0.074, 3.592, 10.526], [0.002, 1.816, 12.109], [-3.147, 1.816, 12.109], [-1.572, 2.65, 13.124], [-4.653, 2.76, 13.122], [1.508, 2.76, 13.122], [-0.095, 3.692, 14.239], [3.146, 3.518, 14.232], [-3.049, 3.692, 14.24], [0.0, 1.816, 15.488], [1.573, 4.54, 15.488], [-1.572, 4.543, 15.511], [4.707, 2.722, 16.635], [1.584, 2.722, 16.635], [-1.573, 2.73, 16.632], [0.008, 3.63, 17.824], [-3.153, 3.63, 17.824], [3.146, 3.64, 17.826], [-0.002, 1.815, 19.043], [1.576, 4.539, 19.043], [3.146, 1.813, 19.055], [0.001, 5.449, 20.202], [1.573, 2.725, 20.202], [-1.572, 2.727, 20.199], [-0.002, 3.635, 21.364], [1.574, 0.911, 21.364], [3.145, 3.641, 21.366]]}}, {"contact_face": "(111)", "contact_strains_percent": [5.1, 5.1], "area_angstrom2": 25.7, "formula": "Al14Ga12N42Ti15", "electron_barrier_eV": 3.45, "hole_barrier_eV": 0.73, "interface_energy_J_per_m2": 1.32, "rough_electron_barrier_at_the_opposite_face_eV": 1.8, "k_mesh": [6, 6, 1], "largest_force_eV_per_angstrom": 0.084, "relaxation_settled": true, "thickest_mixed_layer_angstrom": 0.0, "contact_atoms": 33, "contact_atoms_over_3.6_angstrom_from_the_semiconductors": 19, "structure_from_the_learned_potential": {"lattice_angstrom": [[4.718, 2.724, 0.0], [-4.718, 2.724, 0.0], [1.574, 0.902, 34.843]], "species": ["N", "N", "N", "Ti", "Ti", "Ti", "N", "N", "N", "Al", "Al", "Al", "N", "N", "N", "Ga", "Ga", "Ga", "N", "N", "N", "Al", "Al", "Al", "N", "N", "N", "Ga", "Ga", "Ga", "N", "N", "N", "Al", "Al", "Al", "N", "N", "N", "Ga", "Ga", "Ga", "N", "N", "N", "Al", "Al", "Al", "N", "N", "N", "Ga", "Ga", "Ga", "N", "N", "N", "Al", "Al", "N", "N", "N", "Ti", "Ti", "Ti", "N", "N", "N", "Ti", "Ti", "Ti", "N", "N", "N", "Ti", "Ti", "Ti", "N", "N", "N", "Ti", "Ti", "Ti"], "cartesian_positions_angstrom": [[0.0, 1.816, -14.592], [-1.572, 4.54, -14.591], [1.573, 4.54, -14.592], [-1.572, 0.91, -13.301], [1.573, 0.91, -13.3], [0.001, 3.634, -13.299], [1.574, 2.721, -12.364], [-1.572, 2.721, -12.364], [0.001, -0.003, -12.364], [1.574, 2.722, -10.464], [-1.572, 2.721, -10.464], [0.001, -0.002, -10.464], [-1.572, 0.904, -9.906], [-0.0, 3.629, -9.906], [1.573, 0.905, -9.906], [-1.572, 0.907, -7.93], [1.573, 0.907, -7.93], [0.0, 3.631, -7.93], [1.573, 2.723, -7.279], [-0.0, -0.001, -7.279], [-1.573, 2.723, -7.279], [-1.572, 2.723, -5.378], [0.001, -0.001, -5.378], [1.574, 2.723, -5.378], [-3.145, 3.631, -4.813], [-1.572, 0.907, -4.813], [0.0, 3.631, -4.813], [-3.145, 3.632, -2.846], [-1.573, 0.908, -2.846], [0.0, 3.632, -2.846], [-1.573, 2.724, -2.178], [0.0, 0.0, -2.178], [1.573, 2.724, -2.178], [-1.573, 2.724, -0.286], [0.0, 0.0, -0.286], [1.573, 2.724, -0.286], [-3.145, 3.632, 0.286], [-1.573, 0.908, 0.286], [0.0, 3.632, 0.286], [-3.145, 3.632, 2.252], [-1.573, 0.908, 2.252], [0.0, 3.632, 2.252], [-1.573, 2.724, 2.919], [0.0, 0.0, 2.919], [1.573, 2.724, 2.919], [-1.572, 2.724, 4.812], [0.001, 0.0, 4.84], [1.574, 2.724, 4.812], [-3.128, 3.642, 5.38], [-1.589, 0.918, 5.379], [0.001, 3.612, 5.38], [3.184, 3.611, 7.349], [0.0, 3.677, 7.35], [-3.183, 3.611, 7.35], [-0.001, 5.449, 7.916], [-1.573, 2.725, 8.034], [1.573, 2.726, 8.034], [-1.571, 2.726, 9.852], [1.573, 2.729, 9.852], [0.001, 2.031, 10.774], [-2.96, 1.712, 10.774], [-1.757, 4.436, 10.775], [-3.176, 3.613, 12.009], [-0.006, 3.665, 12.015], [3.173, 3.612, 12.013], [1.573, 2.721, 13.168], [-0.0, 5.446, 13.16], [-1.572, 2.722, 13.168], [-1.568, 4.541, 14.352], [1.566, 4.541, 14.351], [-0.001, 1.806, 14.35], [0.001, 3.626, 15.538], [3.146, 3.629, 15.538], [-3.143, 3.629, 15.538], [1.572, 2.719, 16.72], [-0.001, 5.443, 16.724], [-1.574, 2.719, 16.72], [-1.571, 4.534, 17.898], [1.574, 4.534, 17.898], [0.001, 1.81, 17.898], [-0.0, 3.624, 19.056], [3.144, 3.624, 19.056], [-3.146, 3.624, 19.056]]}, "structure_relaxed_in_r2scan": {"lattice_angstrom": [[4.718, 2.724, 0.0], [-4.718, 2.724, 0.0], [1.572, 0.917, 34.826]], "species": ["N", "N", "N", "Ti", "Ti", "Ti", "N", "N", "N", "Al", "Al", "Al", "N", "N", "N", "Ga", "Ga", "Ga", "N", "N", "N", "Al", "Al", "Al", "N", "N", "N", "Ga", "Ga", "Ga", "N", "N", "N", "Al", "Al", "Al", "N", "N", "N", "Ga", "Ga", "Ga", "N", "N", "N", "Al", "Al", "Al", "N", "N", "N", "Ga", "Ga", "Ga", "N", "N", "N", "Al", "Al", "N", "N", "N", "Ti", "Ti", "Ti", "N", "N", "N", "Ti", "Ti", "Ti", "N", "N", "N", "Ti", "Ti", "Ti", "N", "N", "N", "Ti", "Ti", "Ti"], "cartesian_positions_angstrom": [[0.002, 1.802, -14.563], [-1.572, 4.526, -14.564], [1.572, 4.526, -14.564], [-1.572, 0.945, -13.286], [1.574, 0.947, -13.292], [-0.0, 3.671, -13.291], [1.573, 2.725, -12.36], [-1.572, 2.724, -12.36], [0.0, 0.001, -12.36], [1.573, 2.722, -10.466], [-1.572, 2.722, -10.466], [0.001, -0.002, -10.466], [-1.572, 0.906, -9.902], [0.0, 3.63, -9.902], [1.573, 0.906, -9.902], [-1.572, 0.906, -7.931], [1.573, 0.906, -7.931], [0.0, 3.63, -7.931], [1.573, 2.722, -7.279], [0.0, -0.002, -7.279], [-1.572, 2.722, -7.279], [-1.572, 2.723, -5.378], [0.0, -0.001, -5.378], [1.573, 2.723, -5.378], [-3.145, 3.631, -4.815], [-1.572, 0.907, -4.815], [0.0, 3.631, -4.815], [-3.145, 3.632, -2.846], [-1.573, 0.908, -2.846], [0.0, 3.632, -2.846], [-1.573, 2.724, -2.178], [0.0, 0.0, -2.178], [1.573, 2.724, -2.178], [-1.573, 2.724, -0.286], [0.0, 0.0, -0.286], [1.573, 2.724, -0.286], [-3.145, 3.632, 0.286], [-1.573, 0.908, 0.286], [0.0, 3.632, 0.286], [-3.145, 3.632, 2.252], [-1.573, 0.908, 2.252], [0.0, 3.632, 2.252], [-1.573, 2.724, 2.919], [0.0, 0.0, 2.919], [1.573, 2.724, 2.919], [-1.573, 2.724, 4.812], [0.0, -0.0, 4.836], [1.573, 2.724, 4.812], [-3.132, 3.641, 5.38], [-1.586, 0.916, 5.38], [-0.0, 3.616, 5.38], [3.188, 3.608, 7.351], [-0.0, 3.681, 7.351], [-3.188, 3.608, 7.351], [-0.0, 5.448, 7.948], [-1.573, 2.724, 8.031], [1.573, 2.724, 8.031], [-1.573, 2.724, 9.845], [1.573, 2.724, 9.845], [-0.0, 2.011, 10.773], [-2.974, 1.718, 10.775], [-1.744, 4.442, 10.775], [-3.213, 3.592, 11.987], [-0.001, 3.7, 11.99], [3.213, 3.593, 11.987], [1.571, 2.723, 13.148], [-0.0, 5.446, 13.143], [-1.571, 2.723, 13.148], [-1.529, 4.566, 14.311], [1.529, 4.566, 14.311], [-0.0, 1.772, 14.314], [0.0, 3.628, 15.53], [3.145, 3.626, 15.529], [-3.145, 3.626, 15.529], [1.572, 2.717, 16.702], [0.0, 5.439, 16.781], [-1.572, 2.716, 16.703], [-1.58, 4.532, 17.884], [1.58, 4.532, 17.884], [0.0, 1.822, 17.883], [0.0, 3.609, 19.061], [3.138, 3.627, 19.059], [-3.139, 3.627, 19.059]]}}], "notes_on_the_results": {"notes": ["the search could add or remove atoms at the chemical potentials given, as if from a reservoir, and the interface energy includes what that gained; had the two crystals been their only source, with pure elements left over or the alloy's proportions shifted, the same cells would give 1.38 J/m², or less if those elements reacted in turn"]}, "run_times": ["structure search with the learned potential PET-MAD, 3 runs (83 to 193 atoms): 633 to 933 s each on 16 vCPUs (AMD EPYC).", "r²SCAN relaxation in our DFT code, 2 runs (83 to 89 atoms): 156 to 177 s each on 16 vCPUs (AMD EPYC).", "r²SCAN single point in our DFT code (89 atoms): 331 s on 16 vCPUs (AMD EPYC).", "r²SCAN single point in our DFT code (83 atoms): 66 s on 16 vCPUs (AMD EPYC)."]}